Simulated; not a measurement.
{"formula": "Rb4Dy3NpS8", "space_group": "R-3m", "property": "relaxed structure and formation energy", "method": {"name": "r²SCAN+rVV10", "program": "our DFT code", "known_error": "On compounds of Pa to Cm in our tests, with or without rVV10, it missed over 50 measured formation enthalpies by 0.07 to 0.08 eV per atom and 147 volumes by 2.2% on average."}, "notes": ["A learned potential took the relaxation's first steps, and DFT finished it. No distortion of lower symmetry was looked for, except any that an order of spins or orbitals brings, so the crystal may be unstable against one.", "The values with spin–orbit coupling rest on a further run, with no atom moved and the spins started along c. All the others leave it out. With Pa to Cm we haven't tested the coupling's effect on the formation energy against measurement, and it can differ much between functionals and between programs.", "The hull is built from a list of measured and predicted phases of these elements, in the same method. Most of those were relaxed by a learned potential and then loosely by DFT, which in a few left the potential's cell as it was.", "A label such as Rb1 counts that element's sites, in the structure's order.", "The formation energy is relative to bcc Rb, hcp Dy (taken without spin, though weak 5d moments would lower that metal by about 20 meV per atom in r²SCAN with 4f frozen), α-Np and orthorhombic S₈.", "Our list of phases has no other structure of this formula, so none was compared.", "Dy is calculated as trivalent, with its 4f electrons held in the core, so their moment and levels are left out. Its PAW file is pslibrary's, regenerated with an added f projector that was set by agreement with VASP.", "Holding 4f in the core leaves false steps in formation energy from one lanthanide to the next. The energy above the hull mostly cancels these steps. A frozen 4f shell overstates the lanthanides' contraction. In our r²SCAN tests against measured cells, insulators' volumes were typically 2% too large with Pr or Nd and 1 to 2% too small with Dy to Tm, against 0.5% too large with Y, La or Lu.", "A partly filled 5f shell has several states in r²SCAN, and a calculation can end in one that is up to 0.1 eV per atom above the lowest, with another gap and another ranking of the magnetic orders.", "The moments on neptunium are the spins alone, without the orbital moment, which opposes the spin and is usually as large or larger. The real moments on neptunium, and their order, may be quite different, or they may vanish.", "Neptunium has no stable isotope, so this crystal is radioactive.", "In our tests on compounds of Th, Pa and U, spin–orbit coupling's change in the formation energy was up to 0.08 eV per atom more positive in VASP than in our DFT code.", "With spin–orbit coupling a gap in r²SCAN+rVV10 is usually too narrow, so it needn't be nearer the real one than the gap without.", "Its values with spin–orbit coupling are our DFT code's without it, plus the changes that VASP finds in r²SCAN, since our DFT code can't add it with our PAW files that hold 4f electrons in the core.", "r²SCAN+rVV10 can choose the wrong magnetic order, or give one to a crystal that really has none."], "caution": "Some of these results are doubtful; see the notes after them.", "structure": {"cell": {"a": 8.141, "c": 22.814}, "sites": [["Rb", "3a", 0, 0, 0], ["Rb", "9e", 0.5, 0, 0], ["Dy", "9d", 0.5, 0, 0.5], ["Np", "3b", 0, 0, 0.5], ["S", "6c", 0, 0, 0.2311], ["S", "18h", 0.1635, 0.8365, 0.1018]], "relaxed_in": "r²SCAN+rVV10", "before_relaxation": {"source": "a calculated one from the Alexandria database", "space_group": "R-3m", "cell": {"a": 8.201, "c": 23.043}, "sites": [["Rb", "3a", 0, 0, 0], ["Rb", "9e", 0.5, 0, 0], ["Dy", "9d", 0.5, 0, 0.5], ["Np", "3b", 0, 0, 0.5], ["S", "6c", 0, 0, 0.2307], ["S", "18h", 0.165, 0.835, 0.1028]]}}, "values": {"formation_energy_eV_per_atom": -2.115, "energy_above_hull_meV_per_atom": 2, "band_gap_eV": 0.89, "density_g_per_cm3": 5.03, "volume_Å3_per_atom": 27.28, "magnetic_order_without_4f_moments": "ferromagnetic", "kind_of_order_is_decided_in_this_method": false, "net_moment_without_4f_moments_μB_per_formula_unit": 4.0, "formation_energy_with_spin_orbit_eV_per_atom": -2.093, "band_gap_with_spin_orbit_eV": 0.75, "dimensions_of_bonding": 3, "is_polar": false, "nearest_neighbours_Å": {"Dy–S": 2.76, "Np–S": 2.81, "Rb–S": 3.27}, "neighbours": {"Rb1": "6 S at 3.27 Å [RbS₆ octahedron, angles 75 to 105°]", "Rb2": "6 S (2 at 3.31 and 4 at 3.32 Å) [RbS₆ octahedron, angles 76 to 104°]", "Dy": "6 S (4 at 2.76 and 2 at 2.77 Å) [DyS₆ octahedron, angles 85 to 95°]", "Np": "6 S at 2.81 Å [NpS₆ octahedron, angles 85 to 95°]", "S1": "3 Dy at 2.77 Å and 3 Rb at 3.31 Å", "S2": "2 Dy at 2.76 Å, 1 Np at 2.81 Å and 3 Rb (1 at 3.27 and 2 at 3.32 Å)"}, "lowest_mixture_of_other_formulas": [{"formula": "RbDyS2", "space_group": "R-3m", "share_of_atoms": 0.75, "formation_energy_eV_per_atom": -2.182, "structure_is_from": "the Materials Project"}, {"formula": "RbNpS2", "space_group": "R-3m", "share_of_atoms": 0.25, "formation_energy_eV_per_atom": -1.922, "structure_is_from": "Alexandria"}], "energy_above_that_mixture_meV_per_atom": 2}, "notes_on_the_results": {"notes": ["Through its 6 S, Dy shares edges with 4 Dy and 2 Np. Through its 6 S, Np shares edges with 6 Dy. That count leaves out Rb.", "The magnetic order is undecided, since the lowest states are too close to rank with confidence.", "The gap depends on the order: in r²SCAN+rVV10 and on the same k-points, another state, with opposed spins and no net moment, has a gap that is 0.09 eV wider.", "Whether the band gap is direct is left open, since the calculated cell is nearly 4 copies of a smaller one, whose bands it folds together. r²SCAN puts the filled 5f levels of neptunium too high and the empty ones too low, so the real gap may be much wider than r²SCAN's.", "In VASP's r²SCAN, the gap with spin–orbit coupling is 0.73 eV, against 0.87 eV without it. Its band edges weren't searched for again with spin–orbit coupling, so its gap with that may be too wide."]}, "run_times": {"relaxation_and_ground_state": ["The learned potential PET-OMat, first guess at the structure, which DFT may not use (16 atoms): 9 s on 4 vCPUs (AMD EPYC).", "Our DFT code, r²SCAN+rVV10 single point, 3 runs (16 atoms, spin-polarised): from 37 s (3×3×3 k-mesh, light settings) to 76 s (25 k-points) on 4 vCPUs (AMD EPYC), summing to 2.6 min.", "Our DFT code, r²SCAN+rVV10 single point, 9 runs (spin-polarised): from 19 s (16 atoms, 4×4×4 k-mesh, light settings) to 6.2 min (32 atoms, 49 k-points) on 16 vCPUs, summing to 12 min.", "Our DFT code, r²SCAN+rVV10 relaxation (16 atoms, 4×4×4 k-mesh, spin-polarised, 5 steps): 73 s on 16 vCPUs (AMD EPYC).", "Our DFT code, r²SCAN+rVV10 single point with band energies, 2 runs (16 atoms, 98 k-points, spin-polarised): 27 s (bands at 3 k-points) and 62 s (bands at 50 k-points) on 16 vCPUs."]}}